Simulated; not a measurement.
{"formula": "MoTeS", "space_group": "R3m", "property": "Bader charges", "method": {"name": "r²SCAN+rVV10, with Bader's analysis of the density", "program": "our DFT code", "known_error": "In our tests on over 100 crystals, our DFT code's and VASP's mean charges of an element differed by 0.01 e in the median, and by about 0.3 e at most, in perchlorates, where our DFT code's match a calculation with all the electrons."}, "notes": ["A Bader charge is not an oxidation state: in a salt it's usually smaller, and in an alloy it also counts how the atoms share the space.", "Our own script averages the atoms' charges, and gives any maximum of the density on a bond between two like atoms of a non-metal or metalloid to those atoms.", "The values leave out spin–orbit coupling.", "The remaining notes are on the crystal's structure and ground state.", "Without spin–orbit coupling, a narrow gap in r²SCAN+rVV10 of a compound of Sb, Te, Hg or Tl can be too wide as well as too narrow."], "structure": {"cell": {"a": 3.356, "c": 19.789}, "sites": [["Mo", "3a", 0, 0, 0], ["Te", "3a", 0, 0, 0.2377], ["S", "3a", 0, 0, 0.4073]], "relaxed_in": "r²SCAN+rVV10", "starting_structure": "a calculated one from the Open Quantum Materials Database"}, "values": {"mean_charges_e": {"Mo": 1.0, "Te": -0.23, "S": -0.76}, "mean_basin_volumes_Å3": {"Mo": 14.3, "Te": 27.5, "S": 22.6}}, "ground_state": {"method": "r²SCAN+rVV10", "program": "our DFT code", "energy_above_hull_meV_per_atom": 59, "magnetic_order": "none"}, "run_times": {"this_property": ["Our DFT code, r²SCAN+rVV10 single point with Bader charges (3 atoms, 722 k-points): 10 s on 4 vCPUs (AMD EPYC)."]}}